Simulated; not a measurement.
{"formula": "CsIrP", "space_group": "P4/nmm", "property": "plasma frequency and Fermi velocity", "method": {"name": "r²SCAN+rVV10", "program": "The DFT code and BoltzTraP2 26.3.1", "known_error": "In our tests on 28 metals, its plasma frequencies missed the measured ones by 13% in the median and were mostly too high, most of all in the magnets Fe and FeSn, at 1.7 and 2.6 times the measured."}, "notes": ["BoltzTraP2 interpolated the bands from 126 irreducible k-points. The sums over the Fermi surface are at 300 K, without spin–orbit coupling. The plasma frequency is Drude's, unscreened. All electrons are taken to have one mean free path λ, which isn't calculated. Correlations that make electrons heavier are left out.", "These are the figures of the magnetic order that is given, and can change much with that order."], "caution": "The crystal's structure or ground state is in some doubt; see the notes after the results.", "values": {"plasma_frequency_eV": 2.71, "rms_fermi_velocity_1e5_m_per_s": 5.08, "resistivity_times_mean_free_path_1e-16_ohm_m2": 35.0, "lowest_plasma_frequency_eV": 1.0, "highest_plasma_frequency_eV": 3.25, "resistivity_times_mean_free_path_along_best_axis_1e-16_ohm_m2": 24.9, "resistivity_times_mean_free_path_along_worst_axis_1e-16_ohm_m2": 190, "spin_polarisation_of_current_percent": -11}, "structure": {"origin_choice": 2, "cell": {"a": 3.959, "c": 11.815}, "sites": [["Cs", "2c", 0.25, 0.25, 0.284], ["Ir", "2a", 0.75, 0.25, 0], ["P", "2c", 0.25, 0.25, 0.8928]], "relaxed_in": "r²SCAN+rVV10", "starting_structure": "a calculated one from the Alexandria database"}, "ground_state": {"method": "r²SCAN+rVV10", "program": "dft", "energy_above_hull_meV_per_atom": 0, "magnetic_order": "ferromagnetic", "kind_of_order_is_decided_in_this_method": false}, "notes_on_the_results": {"notes": ["The plasma frequency is 3.25 eV in the ab plane and 1.00 along c, with a root mean square of 2.71.", "The resistivity times λ is 24.9 × 10⁻¹⁶ Ω m² in the ab plane and 190 along c, with a harmonic mean of 35.0.", "The mean plasma frequency is 1.81 eV for the majority spin and 2.02 eV for the minority spin, which add in squares. In these sums the two spins have 0.17 and 0.17 states per eV and atom, with root-mean-square velocities of 4.78 and 5.36 × 10⁵ m/s. With one relaxation time, the current's spin polarisation is 11%, in favour of the minority spin.", "The remaining notes are on the crystal's structure and ground state.", "The magnetic order is undecided, since no order with opposed spins was tried. DFT often gives a metal weak moments that the real one lacks, so this one's may not be real."]}, "run_times": {"this_property": ["r²SCAN+rVV10 single point with band energies, 3 runs (6 atoms, 486 k-points, spin-polarised): from 6 s (bands at 56 k-points) to 13 s (bands at 320 k-points) on 16 vCPUs (AMD EPYC), summing to 26 s.", "BoltzTraP2, band interpolation and Boltzmann transport, 2 runs (6 atoms, 5 bands): 3 s (56 irreducible k-points) and 3 s (126 irreducible k-points) on 4 vCPUs (AMD EPYC).", "Together these used 7.3 vCPU-minutes."]}}